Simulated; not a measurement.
{"formula": "AuV2O6", "space_group": "P-1", "property": "band gap", "method": {"name": "HSE06, without phonons or spin–orbit coupling, but for the values that name the coupling", "program": "dft", "known_error": "We have no test on such magnets, and in our tests on 44 magnetic insulators of 3d metals HSE06 missed the measured gap by 0.7 eV on average."}, "notes": ["Whether the gap is direct is judged in the zone of the magnetic cell, which is twice as large as the crystal's primitive cell and folds its bands.", "That is with the moments along c, and is only an estimate, since a magnet's band edges may be other states in the two methods.", "The remaining notes are on the crystal's structure and ground state.", "r²SCAN+U can choose the wrong magnetic order, or give one to a crystal that really has none."], "values": {"band_gap_eV": 1.59, "gap_type": "indirect", "least_direct_gap_eV": 1.67, "band_gap_with_spin_orbit_eV": 1.55, "sizes_of_the_largest_moments_within_atomic_spheres_μB": {"Au": 0.45}}, "structure": {"cell": {"a": 3.641, "b": 5.15, "c": 6.761, "alpha": 79.6, "beta": 87.22, "gamma": 79.11}, "sites": [["Au", "1a", 0, 0, 0], ["V", "2i", 0.2207, 0.5481, 0.6759], ["O", "2i", 0.1342, 0.8537, 0.7367], ["O", "2i", 0.2632, 0.3219, 0.8875], ["O", "2i", 0.2635, 0.4851, 0.3954]], "relaxed_in": "r²SCAN+U (U = 1 eV on V)", "starting_structure": "a guess, made by putting other elements into another crystal's structure, and relaxing or resizing it with learned potentials"}, "ground_state": {"method": "r²SCAN+U", "program": "dft", "energy_above_hull_meV_per_atom": 51, "band_gap_eV": 0.59, "band_gap_with_spin_orbit_eV": 0.55, "magnetic_order": "antiferromagnetic"}, "notes_on_the_results": {"notes": ["The gap with spin–orbit coupling is HSE06's, less the 0.04 eV that the coupling takes from the gap in r²SCAN+U on this structure."]}, "run_times": {"this_property": ["HSE06 single point with band energies (18 atoms, 36 k-points, bands at 8 k-points, spin-polarised): 56 s on 16 vCPUs (AMD EPYC)."]}}